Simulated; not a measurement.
{"formula": "BaNb2V2O11", "space_group": "R-3m", "property": "quasiparticle band gap", "method": {"name": "G₀W₀ from r²SCAN with the DFT code's correction for the incomplete basis, without phonons or spin–orbit coupling, but for the values that name the coupling", "program": "The DFT code, with the basis correction from", "known_error": "In our tests on 28 compounds of Ti, V or Cr, G₀W₀ from r²SCAN with the basis correction and the self-energy's diagonal alone missed 9 measured band gaps by 0.3 eV on average (by 6% in the median) and by 0.9 at worst, and was too wide in 7 and too narrow in 2. It lay from 0.27 eV below to 2.61 eV above the 19 measured optical gaps, which excitons can lower, and differed from them by 32% in the median. Spin–orbit coupling was included in 24 of those tests."}, "notes": ["For the gap with spin–orbit coupling, each band edge is moved as the coupling moves it in r²SCAN.", "Excitons absorb light below this gap: by some tens of meV in a covalent semiconductor, by up to several tenths of an eV in an oxide, and by 1 to 4 eV where molecular ions or separate groups, such as NO₂⁻ or VO₄³⁻, hold them.", "Coordinates of k are in the reciprocal axes of the conventional cell."], "caution": "Some of these results are doubtful; see the notes after them.", "structure": {"cell": {"a": 5.556, "c": 28.258}, "sites": [["Ba", "3a", 0, 0, 0], ["Nb", "6c", 0, 0, 0.1306], ["V", "6c", 0, 0, 0.3982], ["O", "6c", 0, 0, 0.3402], ["O", "9d", 0.5, 0, 0.5], ["O", "18h", 0.1616, 0.8384, 0.0831]], "relaxed_in": "r²SCAN", "starting_structure": "a calculated one from the Materials Project"}, "values": {"band_gap_eV": 3.77, "gap_type": "direct, or nearly so", "valence_top_at": "Γ", "conduction_bottom_at": "Γ", "least_direct_gap_eV": 3.77, "numerical_error_eV": 0.25, "quasiparticle_weight_at_valence_top": 0.73, "quasiparticle_weight_at_conduction_bottom": 0.77, "gap_between_the_same_states_in_r²SCAN_eV": 2.62, "gap_between_the_same_states_with_bare_exchange_eV": 13.3, "band_gap_with_spin_orbit_eV": 3.73, "least_direct_gap_with_spin_orbit_eV": 3.73}, "ground_state": {"method": "r²SCAN", "program": "dft", "energy_above_hull_meV_per_atom": 0, "band_gap_eV": 2.62, "magnetic_order": "none"}, "notes_on_the_results": {"notes": ["Other k-points, in another valley or along a flat band, lie so near an edge in energy that whether the gap is direct is too close to tell. Taken at face value, the valence band is about as high at the zone-boundary point k = (0, 0, 1.5) as at Γ.", "On 32 k-points, with the screening and the empty bands cut off at 100 eV, G₀W₀'s gap is an unconverged 3.74 eV between the final edge states. Extrapolating the mesh, from 16 and 32 points, changes that by −0.01 eV. The DFT code's own correction for the incomplete basis, taken from two further runs on that finer mesh, one without it and one with it and with the program's own choice of bands and screening cutoff, changes it by +0.04 eV. The numerical error is about ±0.25 eV, mostly from the basis. The basis's share of that error isn't measured for this crystal, but is taken as 40% of the correction, and at least 0.25 eV.", "The compact d levels of V converge very slowly with the basis in GW, so where they form a band edge, the gap rests on the DFT code's correction for that basis, and may be off by a few tenths of an eV. Its accuracy isn't established for V, where the error may be larger.", "As is usual, this G₀W₀ takes only the self-energy's diagonal, and linearises the quasiparticle equation. The weights Z are from the runs without the basis correction.", "The DFT code gives the quasiparticle levels and their correction for the basis, and our own scripts extrapolate them in k-points and interpolate them onto a denser mesh of k-points."]}, "run_times": {"this_property": ["G₀W₀@r²SCAN quasiparticle energies with their ground state (16 atoms, 16 k-points, 636 bands, 100 eV screening cutoff): 39 s on 4 vCPUs (Intel Xeon).", "G₀W₀@r²SCAN quasiparticle energies with their ground state (16 atoms, 32 k-points, 636 bands, 100 eV screening cutoff): 32 s on 16 vCPUs (Intel Xeon).", "G₀W₀@r²SCAN quasiparticle energies without the basis correction, with their ground state (16 atoms, 32 k-points, 636 bands, 100 eV screening cutoff): 50 s on 4 vCPUs (Intel Xeon).", "G₀W₀@r²SCAN quasiparticle energies with the basis correction, with their ground state (16 atoms, 32 k-points, 424 bands, 100 eV screening cutoff): 44 s on 4 vCPUs (Intel Xeon).", "r²SCAN+SOC single point with band energies (16 atoms, 32 k-points, with a search for the band edges over many further k-points): 15 s on 16 vCPUs (Intel Xeon).", "Together these used 21 vCPU-minutes."]}}